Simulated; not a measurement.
{"formula": "BiCr3(BO3)4", "space_group": "R32", "property": "lattice thermal conductivity", "of": {"temperature_K": 300}, "method": {"name": "the phonons' Boltzmann equation with three-phonon, four-phonon and isotope scattering but none by spins, and wave-like tunnelling between branches, on forces from r²SCAN+U", "program": "The DFT code, phono3py 4.13 and FourPhonon 1.3, with our own scripts for the force constants", "known_error": "In our test of r²SCAN near 300 K on 44 crystals that are bonded in three dimensions, it lay typically 13% above single crystals' measured values and 50% above polycrystals', and one in ten was off by a factor of 2. None of those was a metal or a magnet, or held hydrogen."}, "notes": ["The crystal is taken as perfectly ordered, and any mixing of its elements on one kind of site, as in a solid solution, would usually lower the conductivity, and greatly if their masses differ widely.", "The conductivity is a mean over directions, for the perfect lattice as it is at 0 K, whether or not that survives to this temperature.", "The force constants were fitted to the forces in 70 randomly displaced supercells, with Born charges found by perturbation theory with PBEsol+U, on the crystal as relaxed in that, with a U of 2.8 eV on Cr.", "The forces are those of the ferromagnetic state that was calculated, at 0 K. Heat that the spins carry is left out, and so is their scattering of phonons. That scattering would lower the lattice's part, above all where the spins are disordered. In our test at 300 K, MnF₂, MnO and MnTe, and NiO and Fe₂O₃ with a U, came out at 0.7 to 1.4 times their measured conductivities, but Cr₂O₃ at 3.4 times.", "The strongest bonds set the cubic forces' share, which says little of a loosely held atom.", "The carriers' medians are weighted by the heat that each mode carries, and that of the free path needn't be the product of the other two. These medians follow whichever modes still carry the heat, so more scattering can raise them.", "Branches are counted from the lowest at each wavevector.", "The phonons' mesh has 375 wavevectors, and a listed mode's share of the heat is that of all its equivalent wavevectors together. The modes nearest Γ also stand for the longer waves that the mesh misses, so their shares, and those of the lowest frequencies, depend on the mesh.", "Tunnelling between branches is in the conductivity, and is left out of the shares of the heat and of the medians.", "An element's sites are numbered in the order in which the structure lists them.", "The heat capacity and the diffusivity too are the vibrations' alone.", "Wavevectors q are in the reciprocal axes of the conventional cell.", "The vibrations are calculated without spin–orbit coupling, which can shift them with such heavy atoms.", "The remaining notes are on the crystal's structure and ground state.", "In our tests on oxides, the gap in r²SCAN with a U missed measured ones by 0.5 eV on average, and was about as often too wide as too narrow.", "With spin–orbit coupling a gap in r²SCAN+U is usually too narrow, so it needn't be nearer the real one than the gap without.", "r²SCAN+U can choose the wrong magnetic order, or give one to a crystal that really has none."], "values": {"conductivity_W_per_m_K": 9.2, "conductivity_by_axis_W_per_m_K": {"a": 8.9, "b": 8.9, "c": 9.6}, "isotopically_pure_conductivity_W_per_m_K": 9.2, "conductivity_in_100_nm_grains_W_per_m_K": 6.3, "conductivity_by_axis_within_one_100_nm_grain_W_per_m_K": {"a": 6.3, "b": 6.3, "c": 6.5}, "frequency_below_which_heat_is_carried_in_100_nm_grains_cm-1": {"50%": 125, "90%": 286}, "percent_of_heat_by_the_lowest_three_branches_in_100_nm_grains": 37, "lattice_thermal_diffusivity_mm2_per_s": 3.5, "isochoric_heat_capacity_MJ_per_m3_K": 2.6, "heat_carriers": {"median_free_path_nm": 23, "median_speed_km_per_s": 2.8, "median_lifetime_ps": 11, "percent_of_heat_capacity_that_carries_half_the_heat": 2.1}, "frequency_below_which_heat_is_carried_cm-1": {"50%": 82, "90%": 252}, "percent_of_heat_by_frequency_cm-1": {"0 to 50": 23, "50 to 100": 32, "100 to 150": 18, "150 to 200": 11, "200 to 250": 6, "250 to 300": 4, "300 to 350": 2, "over 350": 4}, "percent_of_heat_by_branch": {"1": 20, "2": 21, "3": 13, "4": 9, "5": 9, "6": 8, "7 to 60": 21}, "modes_that_carry_the_most_heat": [{"branch": 2, "at": "q = (1/5, 0, 0)", "equivalent_wavevectors": 6, "frequency_cm-1": 36, "speed_km_per_s": 4.3, "lifetime_ps": 58, "percent_of_heat": 7.0}, {"branch": 3, "at": "q = (1/5, 0, 0)", "equivalent_wavevectors": 6, "frequency_cm-1": 62, "speed_km_per_s": 5.6, "lifetime_ps": 22, "percent_of_heat": 4.5}, {"branch": 1, "at": "q = (1/5, 0, 0)", "equivalent_wavevectors": 6, "frequency_cm-1": 28, "speed_km_per_s": 3.5, "lifetime_ps": 50, "percent_of_heat": 4.0}, {"branch": 2, "at": "q = (1/5, 0, 1/5)", "equivalent_wavevectors": 6, "frequency_cm-1": 44, "speed_km_per_s": 3.1, "lifetime_ps": 51, "percent_of_heat": 3.1}, {"branch": 3, "at": "q = (0, 0, 1/5)", "equivalent_wavevectors": 2, "frequency_cm-1": 54, "speed_km_per_s": 5.1, "lifetime_ps": 44, "percent_of_heat": 3.1}, {"branch": 1, "at": "q = (0, 1/5, 1/5)", "equivalent_wavevectors": 6, "frequency_cm-1": 43, "speed_km_per_s": 3.0, "lifetime_ps": 43, "percent_of_heat": 2.4}, {"branch": 1, "at": "q = (1/5, 0, 1/5)", "equivalent_wavevectors": 6, "frequency_cm-1": 35, "speed_km_per_s": 2.7, "lifetime_ps": 46, "percent_of_heat": 2.1}, {"branch": 3, "at": "q = (0, 1/5, 1/5)", "equivalent_wavevectors": 6, "frequency_cm-1": 73, "speed_km_per_s": 4.3, "lifetime_ps": 16, "percent_of_heat": 1.9}], "heat_capacity_weighted_anharmonic_linewidth_percent_of_frequency": 0.97, "cubic_forces_at_classical_thermal_displacements_percent_of_harmonic": 12, "four_phonon_percent_of_heat_carrying_phonons_scattering": 7, "tunnelling_percent_of_conductivity": 5}, "structure": {"cell": {"a": 9.535, "c": 7.522}, "sites": [["Bi", "3a", 0, 0, 0], ["Cr", "9d", 0.5562, 0, 0], ["B", "3b", 0, 0, 0.5], ["B", "9e", 0.4431, 0, 0.5], ["O", "9e", 0.5879, 0, 0.5], ["O", "9e", 0.8552, 0, 0.5], ["O", "18f", 0.03, 0.218, 0.185]], "relaxed_in": "r²SCAN+U (U = 1 eV on Cr)", "starting_structure": "a calculated one from the Alexandria database"}, "ground_state": {"method": "r²SCAN+U", "program": "dft", "energy_above_hull_meV_per_atom": 7, "magnetic_order": "ferromagnetic"}, "notes_on_the_results": {"notes": ["The conductivity would be 8% higher without four-phonon scattering, and unchanged in the relaxation-time approximation.", "Our own correction for the longest sound waves, which phono3py's mesh samples poorly, gives 13% of the conductivity.", "The grains' walls are taken to scatter every phonon. The conductivity in grains includes 0.46 W/(m K) of tunnelling, which was calculated again with the walls' scattering added to the modes' widths. The values by axis within one grain include tunnelling.", "Tunnelling isn't calculated again for the mean values without four-phonon scattering and with one isotope of each element, but is held at 0.45 W/(m K).", "By the fitted force constants, the lowest optical mode at Γ is 66 cm⁻¹, with 42% of its kinetic energy on Bi, 40% on O (23% on O3 and 11% on O1) and 14% on Cr; and the lowest mode of the waves that double the cell, at q = (1/2, 0, 1/2), is 60 cm⁻¹, with 79% of its kinetic energy on Bi and 13% on O. A mode can be low because its atoms are heavy, so these shares needn't show which atom is held most loosely.", "A separate calculation of its harmonic spectrum, by frozen waves, found no imaginary mode at its own wavevectors."]}, "run_times": {"this_property": ["Drawing of randomly displaced supercells: 3 s on 4 vCPUs (AMD EPYC).", "r²SCAN+U single point, 74 runs (spin-polarised): from 7 s (60 atoms, 4 k-points) to 45 s (100 atoms, 9 k-points) on 16 vCPUs, summing to 23 min.", "PBEsol+U single point, 2 runs (20 atoms, spin-polarised): 16 s (54 k-points) and 36 s (6×6×6 k-mesh) on 4 vCPUs (AMD EPYC).", "PBEsol+U relaxation (20 atoms, 54 k-points, spin-polarised, 5 steps): 26 s on 4 vCPUs (AMD EPYC).", "PBEsol+U single point with band energies, 2 runs (20 atoms, 6×6×6 k-mesh, spin-polarised): 16 s (bands at 37 k-points) and 20 s (bands at 63 k-points) on 16 vCPUs (AMD EPYC).", "PBEsol+U single point with band energies (20 atoms, 6×6×6 k-mesh, bands at 12 k-points, spin-polarised): 38 s on 4 vCPUs (AMD EPYC).", "PBEsol+U DFPT permittivity and Born charges with their ground state (20 atoms, 100 k-points, further k-points of its own for the field's response, spin-polarised): 36 s on 16 vCPUs (AMD EPYC).", "phono3py and FourPhonon, phonon Boltzmann transport with three-phonon scattering and randomly sampled four-phonon processes, after a fit of force constants to given forces (20 atoms, 375 three-phonon q-points): 4.9 min on 16 vCPUs (Intel Xeon).", "Together these used 7.9 vCPU-hours."]}}